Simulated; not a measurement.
{"formula": "Ni2Fe3P6TeO24", "space_group": "R3", "property": "Bader charges", "method": {"name": "r²SCAN+U (U = 2.4 eV on Ni and 2.5 eV on Fe), with Bader's analysis of the density", "program": "our DFT code", "known_error": "In our tests on over 100 crystals, our DFT code's and VASP's mean charges of an element differed by 0.01 e in the median, and by about 0.3 e at most, in perchlorates, where our DFT code's match a calculation with all the electrons."}, "notes": ["Sites are numbered by element in the order of the structure's list, and are given only where an element's atoms differ by 0.05 e or more.", "A Bader charge is not an oxidation state: in a salt it's usually smaller, and in an alloy it also counts how the atoms share the space.", "Our own script averages the atoms' charges, and gives any maximum of the density on a bond between two like atoms of a non-metal or metalloid to those atoms.", "The values leave out spin–orbit coupling.", "The remaining notes are on the crystal's structure and ground state.", "In our tests on oxides, the gap in r²SCAN with a U missed measured ones by 0.5 eV on average, and was about as often too wide as too narrow.", "r²SCAN+U can choose the wrong magnetic order, or give one to a crystal that really has none."], "caution": "The crystal's structure or ground state is in some doubt; see the notes after the results.", "values": {"mean_charges_e": {"Ni": 1.46, "Fe": 2.07, "P": 3.89, "Te": 2.89, "O": -1.47}, "charges_of_unlike_sites_e": {"O1": -1.39, "O2": -1.5, "O3": -1.48, "O4": -1.41, "O5": -1.5, "O6": -1.51, "O7": -1.5, "O8": -1.49}, "mean_basin_volumes_Å3": {"Ni": 10.3, "Fe": 7.5, "P": 2.8, "Te": 12.3, "O": 15.0}}, "structure": {"cell": {"a": 8.622, "c": 20.339}, "sites": [["Ni", "3a", 0, 0, -0.0013], ["Ni", "3a", 0, 0, 0.495], ["Fe", "3a", 0, 0, 0.1392], ["Fe", "3a", 0, 0, 0.3494], ["Fe", "3a", 0, 0, 0.6409], ["P", "9b", 0.0054, 0.7066, 0.2435], ["P", "9b", 0.0287, 0.359, 0.4117], ["Te", "3a", 0, 0, 0.8489], ["O", "9b", -0.0022, 0.2223, 0.8136], ["O", "9b", 0.002, 0.8015, 0.3051], ["O", "9b", -0.0012, 0.1692, 0.4195], ["O", "9b", 0.017, 0.8386, 0.9185], ["O", "9b", 0.1336, 0.6686, 0.8481], ["O", "9b", 0.1532, 0.4664, 0.3569], ["O", "9b", 0.1631, 0.6724, 0.2374], ["O", "9b", 0.1706, 0.4844, 0.7349]], "relaxed_in": "r²SCAN+U (U = 2.4 eV on Ni and 2.5 eV on Fe)", "starting_structure": "a calculated one from the Materials Project"}, "ground_state": {"method": "r²SCAN+U", "program": "our DFT code", "energy_above_hull_meV_per_atom": 48, "magnetic_order": "ferrimagnetic", "kind_of_order_is_decided_in_this_method": false}, "notes_on_the_results": {"notes": ["The remaining notes are on the crystal's structure and ground state.", "The magnetic order is undecided, since the lowest states are too close to rank with confidence."]}, "run_times": {"this_property": ["Our DFT code, r²SCAN+U single point with Bader charges (36 atoms, 98 k-points, spin-polarised): 87 s on 16 vCPUs (AMD EPYC)."]}}